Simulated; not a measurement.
{"material": "amorphous Zr₀.₉Si₀.₁O₁.₂₂N₀.₅₂ on 4H-SiC", "family": "amorphous insulators on GaN and silicon carbide", "design": {"channel": "4H-SiC", "host": "Zr", "guest": "Si", "share": 0.1, "nitrogen": 0.3}, "what": "one cell of amorphous Zr₀.₉Si₀.₁O₁.₂₂N₀.₅₂", "formula": "Zr34N20O46Si4", "method": "Quenched from the melt with the learned potential PET-MAD, which also gave the vibrations, and relaxed with its cell in r²SCAN (our DFT code). The gap with vibrations is from one snapshot, so its difference from the gap at rest is noisy. A gap is at Γ. It passes over one filled level for every 20 anions, and up to as many empty ones that are spread over fewer than ten atoms. The optical permittivity is from r²SCAN in VASP.", "check_against_measurements": {"summary": "Barriers for holes were compared with 18 photoemission values from three groups, mostly of simple oxides on GaN. A change of insulator within one group's values was 0.63 eV off, against 1.03 eV for predicting no change, but among the metal oxides alone it was hardly better than predicting no change. Barriers for electrons failed the same check (1.6 eV off, no better than no change), and oxynitrides, the interface's own dipole and the other properties are unchecked.", "properties": {"barrier for holes": {"bar": "missed, with an error in a change of 0.63 eV, where 0.5 was allowed and predicting no change gives 1.03", "least_change_taken_as_resolved": "0.65 eV"}}, "failed": {"barrier for electrons": "an error in a change of 1.63 eV, against a bar of 0.50 and 1.60 for predicting no change"}}, "known_limit": "Against 12 measured cases on GaN and SiC, ten of this method's conduction edges were within about 0.8 eV, as often high as low. MgO's was about 3 eV too low, and that of an oxide of Al and Ti 1.5 eV too high. So a change in the barrier for electrons between insulators was no better than predicting none.", "caveats": ["By our own rule, a cell is partly crystallised if its cations' strongest Bragg peak is over half a perfect crystal's. Glassy ones have 0.15 to 0.4 of it, and some lie between.", "The hybrid's gaps of these glasses can miss those of real films by about 2 eV either way. Silica's is 9.9 eV against a measured 8.9 (Afanas'ev and Stesmans, 2000), and MgO's barriers on GaN are 2.3 eV for holes and 0.1 for electrons, against a measured 1.2 and 2.8 (Supardan and colleagues, 2019)."], "quench_ps": 14.1, "partly_crystallised": false, "density_g_cm3": 5.133, "optical_permittivity_zz": 5.177, "gap_ev": {"r2scan": 3.186, "hse06": 3.983, "dielectric_dependent_pbe0": 4.28, "dielectric_dependent_pbe0_with_vibrations": 4.026}, "cations": {"Si": {"anions_around": 4.0, "median_bond_angstrom": 1.65}, "Zr": {"anions_around": 6.206, "median_bond_angstrom": 2.153}}, "largest_force_left_ev_angstrom": 0.043, "structure_from_learned_potential": {"lattice_angstrom": [[11.125, 0.0, 0.0], [0.0, 11.125, 0.0], [0.0, 0.0, 11.125]], "sites_fractional": [["N", 0.0913, 0.8896, 0.3971], ["O", 0.0354, 0.1523, 0.4764], ["Zr", 0.9519, 0.8123, 0.5013], ["O", 0.0087, 0.1003, 0.2558], ["Si", 0.6386, 0.7253, 0.026], ["Zr", 0.4876, 0.4609, 0.9958], ["O", 0.7972, 0.6735, 0.4777], ["N", 0.9255, 0.6365, 0.2398], ["Zr", 0.4782, 0.6504, 0.2643], ["O", 0.9014, 0.2757, 0.6583], ["O", 0.1266, 0.468, 0.6311], ["O", 0.9235, 0.8122, 0.0518], ["Zr", 0.0871, 0.3516, 0.0888], ["O", 0.1866, 0.2618, 0.9321], ["O", 0.6058, 0.4413, 0.8543], ["Zr", 0.4061, 0.2494, 0.5272], ["Zr", 0.325, 0.4005, 0.2944], ["N", 0.5569, 0.2782, 0.6574], ["Zr", 0.0263, 0.5763, 0.7428], ["O", 0.6862, 0.1341, 0.0112], ["Zr", 0.0652, 0.6693, 0.0882], ["O", 0.9709, 0.3491, 0.2245], ["Si", 0.8041, 0.1478, 0.0998], ["Zr", 0.2157, 0.9488, 0.5516], ["O", 0.6353, 0.786, 0.6829], ["Zr", 0.9726, 0.9207, 0.2288], ["O", 0.9627, 0.3925, 0.9362], ["O", 0.8416, 0.5195, 0.7648], ["Zr", 0.4842, 0.7981, 0.5634], ["O", 0.2167, 0.6982, 0.9871], ["N", 0.4746, 0.3035, 0.3622], ["Zr", 0.0203, 0.51, 0.3227], ["O", 0.8079, 0.922, 0.5877], ["Zr", 0.1856, 0.1397, 0.3171], ["O", 0.6448, 0.5522, 0.2842], ["N", 0.1377, 0.5107, 0.1703], ["Zr", 0.0945, 0.2975, 0.5794], ["Zr", 0.4939, 0.4773, 0.6992], ["O", 0.9879, 0.6428, 0.9182], ["N", 0.2963, 0.037, 0.208], ["O", 0.9261, 0.1841, 0.0305], ["Zr", 0.8964, 0.2366, 0.3615], ["Zr", 0.7049, 0.9874, 0.4317], ["N", 0.3232, 0.828, 0.464], ["Zr", 0.7166, 0.9209, 0.783], ["O", 0.6548, 0.7824, 0.1652], ["N", 0.1282, 0.8193, 0.171], ["Zr", 0.9223, 0.074, 0.6175], ["N", 0.9517, 0.684, 0.6355], ["O", 0.5199, 0.6419, 0.0476], ["N", 0.7855, 0.1419, 0.4885], ["N", 0.64, 0.8572, 0.945], ["Zr", 0.3206, 0.672, 0.8298], ["Zr", 0.2122, 0.7543, 0.332], ["O", 0.8458, 0.0633, 0.7877], ["O", 0.5786, 0.0507, 0.7915], ["N", 0.837, 0.8731, 0.3485], ["O", 0.0409, 0.9338, 0.6217], ["O", 0.1114, 0.6318, 0.4366], ["Zr", 0.7643, 0.6968, 0.3039], ["N", 0.7564, 0.6393, 0.9827], ["O", 0.2175, 0.3126, 0.426], ["N", 0.3354, 0.5822, 0.3644], ["Zr", 0.6268, 0.3735, 0.261], ["Zr", 0.7697, 0.6518, 0.6563], ["N", 0.3795, 0.8035, 0.2226], ["O", 0.7401, 0.3595, 0.4071], ["O", 0.8425, 0.7929, 0.8135], ["O", 0.6712, 0.4052, 0.0757], ["O", 0.2476, 0.004, 0.9626], ["Zr", 0.2831, 0.8607, 0.0734], ["N", 0.2321, 0.2688, 0.1772], ["Zr", 0.9359, 0.2215, 0.849], ["Si", 0.8707, 0.7328, 0.9421], ["O", 0.2644, 0.2707, 0.6687], ["Zr", 0.3217, 0.1521, 0.05], ["N", 0.378, 0.5026, 0.8552], ["Zr", 0.7814, 0.4568, 0.9343], ["O", 0.4678, 0.0298, 0.0296], ["O", 0.8109, 0.0084, 0.1439], ["O", 0.5604, 0.7467, 0.4035], ["Zr", 0.6268, 0.9706, 0.0956], ["O", 0.352, 0.9123, 0.6855], ["O", 0.395, 0.8144, 0.9187], ["Zr", 0.4143, 0.9607, 0.3362], ["O", 0.6621, 0.5015, 0.6129], ["O", 0.7634, 0.2258, 0.2182], ["O", 0.7592, 0.2844, 0.8413], ["N", 0.3062, 0.0841, 0.4612], ["Zr", 0.267, 0.5784, 0.5519], ["O", 0.454, 0.4631, 0.1796], ["N", 0.0818, 0.1659, 0.7385], ["Si", 0.2197, 0.2076, 0.7956], ["O", 0.3774, 0.4313, 0.5644], ["O", 0.3516, 0.1469, 0.8275], ["Zr", 0.5877, 0.2249, 0.8518], ["O", 0.1857, 0.6732, 0.7122], ["O", 0.9719, 0.3803, 0.4536], ["N", 0.4169, 0.6462, 0.6531], ["Zr", 0.7279, 0.3257, 0.586], ["O", 0.5863, 0.0024, 0.2769], ["O", 0.5422, 0.9709, 0.5082], ["Zr", 0.4144, 0.9742, 0.8439], ["O", 0.4659, 0.2744, 0.9884]]}, "structure_after_r2scan": {"lattice_angstrom": [[10.946, 0.157, 0.023], [0.157, 11.456, -0.123], [0.023, -0.123, 10.916]], "sites_fractional": [["N", 0.0882, 0.896, 0.4025], ["O", 0.0447, 0.1592, 0.477], ["Zr", 0.9565, 0.8055, 0.5055], ["O", 0.0102, 0.1011, 0.2578], ["Si", 0.6154, 0.7311, 0.0099], ["Zr", 0.4878, 0.4596, 0.992], ["O", 0.8274, 0.6513, 0.4546], ["N", 0.9123, 0.5908, 0.2172], ["Zr", 0.477, 0.6491, 0.2628], ["O", 0.9056, 0.2724, 0.6555], ["O", 0.1159, 0.4773, 0.6276], ["O", 0.8972, 0.7855, 0.1022], ["Zr", 0.0925, 0.352, 0.0893], ["O", 0.1952, 0.258, 0.9346], ["O", 0.6075, 0.4708, 0.848], ["Zr", 0.4042, 0.2526, 0.5214], ["Zr", 0.3202, 0.4062, 0.2927], ["N", 0.5532, 0.276, 0.6585], ["Zr", 0.0172, 0.5919, 0.7464], ["O", 0.6978, 0.1266, 0.001], ["Zr", 0.0617, 0.6552, 0.0977], ["O", 0.981, 0.3443, 0.2297], ["Si", 0.8119, 0.1453, 0.0956], ["Zr", 0.2243, 0.9572, 0.5647], ["O", 0.6535, 0.776, 0.6749], ["Zr", 0.9762, 0.9249, 0.2399], ["O", 0.9616, 0.3924, 0.9376], ["O", 0.8458, 0.5116, 0.7456], ["Zr", 0.486, 0.7947, 0.5684], ["O", 0.2083, 0.689, 0.99], ["N", 0.4763, 0.3073, 0.3564], ["Zr", 0.0135, 0.5047, 0.3326], ["O", 0.8131, 0.9287, 0.5874], ["Zr", 0.1877, 0.1449, 0.3195], ["O", 0.6485, 0.5563, 0.2775], ["N", 0.1466, 0.5047, 0.182], ["Zr", 0.0924, 0.3038, 0.5863], ["Zr", 0.4891, 0.4742, 0.6973], ["O", 0.9738, 0.6485, 0.9276], ["N", 0.2936, 0.0329, 0.2077], ["O", 0.9361, 0.1804, 0.0277], ["Zr", 0.897, 0.2374, 0.3599], ["Zr", 0.7085, 0.9857, 0.4294], ["N", 0.325, 0.8357, 0.468], ["Zr", 0.7345, 0.9191, 0.7717], ["O", 0.6422, 0.7822, 0.1536], ["N", 0.1186, 0.8082, 0.1773], ["Zr", 0.9329, 0.0757, 0.6133], ["N", 0.924, 0.7108, 0.6652], ["O", 0.5052, 0.6419, 0.0395], ["N", 0.7883, 0.1393, 0.4838], ["N", 0.61, 0.8619, 0.9326], ["Zr", 0.3184, 0.6676, 0.8365], ["Zr", 0.2108, 0.7581, 0.3401], ["O", 0.8443, 0.0746, 0.7779], ["O", 0.5901, 0.0415, 0.7833], ["N", 0.8394, 0.8609, 0.3513], ["O", 0.049, 0.9341, 0.6302], ["O", 0.0942, 0.6497, 0.4434], ["Zr", 0.773, 0.6938, 0.2776], ["N", 0.7406, 0.6536, 0.9595], ["O", 0.2213, 0.3119, 0.4277], ["N", 0.3276, 0.5891, 0.3672], ["Zr", 0.6305, 0.3788, 0.2584], ["Zr", 0.7614, 0.6318, 0.6252], ["N", 0.3735, 0.8021, 0.2244], ["O", 0.7413, 0.3556, 0.4049], ["O", 0.8627, 0.8555, 0.8787], ["O", 0.6743, 0.4133, 0.0688], ["O", 0.2553, 0.0021, 0.9654], ["Zr", 0.27, 0.8597, 0.0779], ["N", 0.2382, 0.2674, 0.1791], ["Zr", 0.9325, 0.2254, 0.8472], ["Si", 0.8604, 0.7436, 0.9632], ["O", 0.2675, 0.2781, 0.6749], ["Zr", 0.3248, 0.1508, 0.0479], ["N", 0.369, 0.4978, 0.8528], ["Zr", 0.7796, 0.4694, 0.9257], ["O", 0.4814, 0.0467, 0.0293], ["O", 0.8171, 0.0115, 0.1467], ["O", 0.5611, 0.7359, 0.4067], ["Zr", 0.6353, 0.9702, 0.0909], ["O", 0.3637, 0.9087, 0.6913], ["O", 0.3811, 0.8113, 0.9263], ["Zr", 0.4146, 0.9574, 0.3369], ["O", 0.6551, 0.4865, 0.5981], ["O", 0.7663, 0.2296, 0.2102], ["O", 0.7515, 0.2936, 0.8343], ["N", 0.3118, 0.0862, 0.4641], ["Zr", 0.2633, 0.5802, 0.5558], ["O", 0.4524, 0.468, 0.1803], ["N", 0.0871, 0.1666, 0.738], ["Si", 0.2277, 0.2039, 0.795], ["O", 0.3707, 0.434, 0.5583], ["O", 0.3592, 0.1353, 0.8239], ["Zr", 0.5879, 0.2092, 0.8465], ["O", 0.1812, 0.676, 0.715], ["O", 0.9674, 0.3788, 0.4584], ["N", 0.4187, 0.6443, 0.6558], ["Zr", 0.7269, 0.3169, 0.5882], ["O", 0.5872, 0.9973, 0.2731], ["O", 0.5487, 0.9589, 0.5073], ["Zr", 0.4303, 0.9621, 0.8568], ["O", 0.4712, 0.2779, 0.9795]]}, "run_times": ["r²SCAN and HSE06 on the channel's crystal in our DFT code (8 atoms): 8 s on 16 vCPUs (Intel Xeon).", "melt, quench and vibrations of the glass with PET-MAD, 6 runs (104 atoms): 946 to 2,155 s each on 4 vCPUs (AMD EPYC, Intel Xeon).", "r²SCAN relaxation of the glass in our DFT code, 6 runs (104 atoms): 159 to 1,494 s each on 16 vCPUs (AMD EPYC, Intel Xeon).", "levels of the glass in our DFT code, once with HSE06 and twice with dielectric-dependent PBE0, 6 runs (104 atoms): 212 to 431 s each on 16 vCPUs (AMD EPYC).", "melt and quench of the insulator on the channel with PET-MAD, 10 runs (277 atoms): 911 to 1,389 s each on 16 vCPUs (AMD EPYC, Intel Xeon).", "r²SCAN relaxation of the stack in our DFT code, 10 runs (373 atoms): 162 to 456 s each on 16 vCPUs (AMD EPYC, Intel Xeon)."]}